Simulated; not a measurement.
{"material": "amorphous SiO₂/largely crystalline HfO₂ with an oxide layer of 50% Po and 50% Ti", "family": "dipole layers between amorphous silica and largely crystalline hafnia", "design": {"dopant": "Po", "codopant": "Ti", "share": 50}, "added_cations_1e14_per_cm2": {"Po": 3.63, "Ti": 3.63}, "method": "Learned potentials made this structure. NEP89 quenched the two films, and PET-MAD relaxed them, and then, with every mass set to 25 u, melted the middle of the stack at 5000 K, held it at 3200 K for 4.5 ps, cooled it to 1400 K in 9 ps and then to 100 K, and relaxed it. r²SCAN at 500 eV (PAW, Γ point, dipole correction) then relaxed it for up to 12 steps, towards 0.12 eV/Å. Atoms tagged 0 stayed where the potentials put them, and those tagged 2 moved as one body. The undoped stacks' and crystalline oxides' values were calculated beforehand in the DFT code, with the same PAW files. A threshold shift is the vacuum step of a blank, which is the same stack with a layer of HfO₂, less this stack's.", "check_against_measurements": "This method missed its check: for six elements, differences between mean shifts were 0.32 V off, where 0.25 was allowed and predicting no change gives 0.44. That supports a large change's direction, and not its size. The other quantities are unchecked. No measured shift was compared for Po. Measured with Ti alone, in other stacks: about +0.25 V for 1 nm of its oxide (Maeng et al., Applied Physics Letters 96, 082905, 2010).", "limits": "There is no silicon channel, gate metal or fixed charge, and the layer was put at the interface by hand. The potentials have no explicit long-range electrostatics. PET-MAD's energies favour large dipoles more than r²SCAN's do, so it probably exaggerates differences between layers. The slab's free faces can set its gap. The melt's height is fixed by an assumed volume for each oxide, which the added thickness mostly repeats.", "note": "This is one small glass. Its step scatters from glass to glass by 0.6 to 1.2 V, depending on the layer, so only the mean of many is a prediction. A state's shares are as the DFT code divides it among the atoms, and another division would give other shares.", "zero_of_the_shifts": "The blank only adds HfO₂ to HfO₂, which should shift nothing, yet its vacuum step lies 0.26 ± 0.05 V from that of the stack with no layer, for an unknown cause. So the zero of these shifts is unsure by about that much, and those from the blank were mostly more negative than the measured ones.", "threshold_shift_of_all_cells_V": {"mean": -0.823, "standard_error": 0.069, "cells": 125, "mean_from_the_stack_with_no_layer": -0.55}, "r2SCAN": {"vacuum_step_hafnia_less_silica_eV": -2.374, "slab_gap_eV": 3.069, "highest_filled_state_shares": {"O": 0.88, "Si": 0.04, "Hf": 0.0, "Po": 0.07, "Ti": 0.01}, "lowest_empty_state_shares": {"O": 0.2, "Si": 0.0, "Hf": 0.04, "Po": 0.02, "Ti": 0.75}, "threshold_shift_V": 0.43, "largest_force_left_eV_per_angstrom": 0.089, "dopants": {"Po": {"effective_coordination_number": 3.84, "oxygen_bond_angstrom": 2.094, "share_of_its_oxygens_on_Si": 0.56, "share_of_its_oxygens_on_Hf": 0.44}, "Ti": {"effective_coordination_number": 4.43, "oxygen_bond_angstrom": 1.89, "share_of_its_oxygens_on_Si": 0.35, "share_of_its_oxygens_on_Hf": 0.59}}, "Si_O_Si_bridges": 40, "oxygens_on_one_Si": 17, "O_O_bonds": 0}, "structure_from_the_learned_potentials": {"cell_angstrom": [10.5, 10.5, 29.0], "elements": "O O O O O Si Si O Si Si Si Si O O O O O O Si O O O Si O Si Si O Si Si O O O O O O Si O O O O Si O O O O Si Si Si O O O Si Si Si O O O O O O O Si O O O Si O O Si Si O O Hf Hf O Hf Hf O Hf O O O O O Hf O O O O Hf O O Hf Hf Hf Hf Hf O Hf O O Hf Hf O O O O O O O O Hf O O Hf O Hf O O O O O Hf O O Hf O O O O O Hf O O O O Hf O Hf O O O Hf O O O O Po O Po O O O Ti O O Po O O O O O Ti Ti O Ti Po O", "tags": "111000101010110100111100010011000101110011101011010100111101110001110000212121122211121111122121111122212111222222222221211111122122211121121222111111111111111111111111", "positions_angstrom": [[6.075, 6.666, 16.842], [1.741, 7.826, 9.907], [4.354, 8.176, 10.275], [3.056, 2.138, 5.171], [9.836, 2.84, 7.463], [6.588, 8.017, 8.42], [8.752, 7.87, 14.315], [6.633, 6.939, 7.216], [3.123, 8.266, 9.262], [5.746, 5.693, 6.728], [5.546, 3.494, 11.192], [9.728, 3.36, 5.909], [9.906, 3.024, 11.421], [2.074, 1.687, 19.778], [7.892, 8.933, 8.266], [0.376, 0.325, 11.615], [4.562, 0.267, 6.338], [6.863, 2.815, 7.404], [6.523, 6.482, 11.201], [1.82, 2.286, 12.187], [8.57, 1.125, 12.803], [6.74, 7.215, 9.786], [1.737, 2.535, 6.004], [1.404, 1.349, 7.08], [3.181, 6.99, 6.584], [0.47, 6.918, 9.517], [0.522, 5.616, 8.413], [4.098, 9.515, 7.205], [7.603, 2.303, 13.359], [3.989, 1.139, 13.161], [2.936, 9.624, 8.356], [5.341, 8.984, 8.094], [10.031, 4.957, 6.034], [4.599, 0.997, 15.681], [1.696, 6.51, 6.182], [0.524, 1.925, 11.17], [3.122, 6.941, 12.219], [5.56, 4.121, 20.251], [3.284, 7.019, 8.218], [5.412, 4.876, 8.089], [3.267, 2.585, 12.896], [0.683, 1.754, 9.543], [6.558, 2.723, 12.186], [1.871, 3.975, 6.773], [4.062, 3.433, 11.8], [6.883, 3.196, 5.809], [1.517, 6.77, 12.271], [5.81, 7.464, 15.48], [3.531, 8.483, 6.082], [1.482, 5.589, 13.412], [0.426, 2.668, 5.049], [4.174, 8.199, 11.926], [5.512, 3.273, 8.204], [0.095, 1.511, 8.036], [9.952, 8.172, 9.263], [5.666, 7.44, 12.167], [2.974, 9.514, 11.495], [0.497, 6.185, 11.038], [6.562, 4.777, 5.679], [6.511, 10.218, 12.691], [8.471, 10.036, 10.597], [9.055, 9.582, 9.099], [9.449, 0.382, 7.938], [4.343, 6.039, 6.004], [8.344, 2.953, 5.201], [8.106, 10.167, 12.225], [5.566, 2.788, 9.731], [9.654, 8.459, 15.57], [0.892, 5.282, 6.874], [4.426, 1.811, 5.962], [4.299, 2.592, 7.385], [5.72, 2.302, 5.114], [7.381, 1.768, 23.521], [2.27, 5.566, 18.635], [2.128, 0.624, 23.941], [0.509, 8.206, 19.75], [3.88, 1.774, 23.521], [7.766, 9.475, 18.269], [7.629, 2.938, 16.432], [2.125, 5.878, 23.949], [0.378, 3.028, 21.942], [9.128, 8.317, 23.89], [3.546, 9.516, 18.142], [1.03, 7.143, 17.883], [3.898, 2.688, 19.83], [5.633, 0.624, 23.944], [2.08, 6.922, 20.144], [0.015, 1.511, 18.278], [0.425, 4.319, 18.223], [5.591, 5.248, 18.149], [4.098, 6.579, 18.728], [0.376, 5.553, 22.134], [3.876, 7.028, 23.519], [0.36, 2.804, 19.832], [9.129, 9.685, 22.412], [3.781, 3.024, 16.285], [7.53, 8.22, 19.776], [7.065, 6.348, 19.163], [8.84, 5.343, 18.664], [9.199, 9.488, 20.31], [9.126, 5.876, 23.951], [0.377, 1.77, 23.522], [5.63, 9.689, 22.416], [7.678, 1.541, 17.921], [5.628, 5.88, 23.948], [1.604, 10.04, 16.167], [2.112, 9.471, 20.297], [2.056, 4.216, 20.251], [7.381, 0.302, 22.124], [5.628, 3.066, 23.896], [9.129, 3.062, 23.904], [2.127, 9.691, 22.412], [2.125, 8.319, 23.884], [0.377, 8.279, 21.932], [7.379, 7.025, 23.521], [0.377, 0.306, 22.126], [9.128, 4.435, 22.429], [7.388, 3.025, 21.943], [5.624, 8.32, 23.89], [2.666, 5.041, 16.341], [3.879, 8.28, 21.932], [5.629, 8.951, 20.18], [3.726, 8.272, 19.817], [3.828, 1.578, 17.921], [1.938, 7.478, 15.376], [7.189, 2.587, 19.876], [9.189, 4.188, 20.248], [7.383, 8.274, 21.934], [3.877, 5.552, 22.136], [5.556, 1.514, 19.912], [3.882, 0.306, 22.128], [5.628, 4.44, 22.426], [2.13, 3.065, 23.896], [8.018, 6.149, 11.755], [5.442, 9.096, 15.713], [6.935, 1.854, 14.775], [0.376, 7.027, 23.518], [9.52, 2.287, 15.933], [1.819, 0.632, 17.852], [9.127, 0.619, 23.942], [8.991, 1.576, 20.155], [7.38, 5.552, 22.135], [2.125, 4.438, 22.425], [3.88, 3.028, 21.939], [7.29, 3.967, 18.375], [4.574, 6.645, 14.776], [1.81, 2.374, 16.661], [5.243, 10.474, 17.392], [0.845, 8.174, 12.738], [0.29, 3.798, 16.098], [0.221, 9.579, 18.231], [9.445, 6.435, 14.053], [4.242, 9.03, 13.43], [9.083, 0.267, 18.757], [8.876, 4.7, 16.684], [3.257, 3.351, 14.332], [1.717, 10.015, 12.934], [8.769, 8.957, 13.082], [9.37, 7.028, 19.612], [8.314, 3.714, 13.838], [3.783, 4.049, 18.287], [5.654, 3.809, 16.503], [5.184, 10.451, 13.957], [0.758, 8.469, 16.441], [5.846, 5.044, 10.986], [2.826, 6.079, 14.792], [9.452, 4.939, 12.584], [7.196, 7.607, 14.672]]}, "structure_after_r2SCAN": {"cell_angstrom": [10.5, 10.5, 29.0], "elements": "O O O O O Si Si O Si Si Si Si O O O O O O Si O O O Si O Si Si O Si Si O O O O O O Si O O O O Si O O O O Si Si Si O O O Si Si Si O O O O O O O Si O O O Si O O Si Si O O Hf Hf O Hf Hf O Hf O O O O O Hf O O O O Hf O O Hf Hf Hf Hf Hf O Hf O O Hf Hf O O O O O O O O Hf O O Hf O Hf O O O O O Hf O O Hf O O O O O Hf O O O O Hf O Hf O O O Hf O O O O Po O Po O O O Ti O O Po O O O O O Ti Ti O Ti Po O", "tags": "111000101010110100111100010011000101110011101011010100111101110001110000212121122211121111122121111122212111222222222221211111122122211121121222111111111111111111111111", "positions_angstrom": [[5.902, 6.578, 16.765], [1.752, 7.731, 9.94], [4.302, 8.172, 10.3], [3.056, 2.138, 5.171], [9.836, 2.84, 7.463], [6.588, 8.017, 8.42], [8.56, 7.746, 14.196], [6.633, 6.939, 7.216], [3.101, 8.258, 9.258], [5.746, 5.693, 6.728], [5.504, 3.521, 11.13], [9.728, 3.36, 5.909], [9.868, 2.97, 11.471], [1.784, 1.481, 19.589], [7.892, 8.933, 8.266], [0.289, 0.288, 11.616], [4.562, 0.267, 6.338], [6.863, 2.815, 7.404], [6.403, 6.491, 11.181], [1.802, 2.217, 12.068], [8.502, 1.023, 12.751], [6.715, 7.272, 9.815], [1.737, 2.535, 6.004], [1.404, 1.349, 7.08], [3.181, 6.99, 6.584], [0.437, 6.923, 9.473], [0.522, 5.616, 8.413], [4.098, 9.515, 7.205], [7.555, 2.239, 13.236], [3.95, 1.119, 13.07], [2.936, 9.624, 8.356], [5.341, 8.984, 8.094], [10.031, 4.957, 6.034], [4.49, 0.898, 15.607], [1.696, 6.51, 6.182], [0.465, 1.872, 11.148], [2.984, 6.947, 12.267], [5.27, 3.892, 20.024], [3.284, 7.019, 8.218], [5.412, 4.876, 8.089], [3.205, 2.537, 12.798], [0.658, 1.741, 9.538], [6.615, 2.805, 12.051], [1.871, 3.975, 6.773], [4.053, 3.447, 11.803], [6.883, 3.196, 5.809], [1.372, 6.773, 12.202], [5.648, 7.374, 15.39], [3.531, 8.483, 6.082], [1.296, 5.521, 13.27], [0.426, 2.668, 5.049], [4.072, 8.184, 11.938], [5.512, 3.273, 8.204], [0.095, 1.511, 8.036], [10.013, 8.226, 9.165], [5.533, 7.383, 12.189], [2.869, 9.497, 11.492], [0.321, 6.208, 10.991], [6.562, 4.777, 5.679], [6.402, 10.185, 12.534], [8.46, 10.019, 10.54], [9.064, 9.599, 9.05], [9.449, 0.382, 7.938], [4.343, 6.039, 6.004], [8.344, 2.953, 5.201], [8.005, 10.093, 12.13], [5.518, 2.756, 9.714], [9.388, 8.411, 15.454], [0.892, 5.282, 6.874], [4.426, 1.811, 5.962], [4.299, 2.592, 7.385], [5.72, 2.302, 5.114], [7.074, 1.52, 23.291], [1.982, 5.367, 18.396], [1.822, 0.377, 23.71], [0.216, 7.994, 19.52], [3.574, 1.527, 23.29], [7.46, 9.273, 18.056], [7.377, 2.799, 16.22], [1.818, 5.63, 23.718], [0.071, 2.78, 21.712], [8.822, 8.07, 23.66], [3.316, 9.306, 17.924], [0.739, 6.958, 17.659], [3.6, 2.485, 19.61], [5.326, 0.376, 23.714], [1.776, 6.711, 19.912], [-0.255, 1.303, 18.087], [0.15, 4.1, 18.006], [5.324, 5.086, 17.955], [3.81, 6.371, 18.52], [0.069, 5.305, 21.904], [3.569, 6.78, 23.288], [0.08, 2.601, 19.614], [8.822, 9.438, 22.181], [3.574, 2.818, 16.135], [7.237, 7.993, 19.558], [6.782, 6.092, 19.054], [8.559, 5.135, 18.454], [8.901, 9.268, 20.078], [8.819, 5.628, 23.721], [0.071, 1.523, 23.291], [5.323, 9.441, 22.185], [7.343, 1.346, 17.689], [5.321, 5.632, 23.717], [1.362, 9.906, 15.963], [1.814, 9.259, 20.062], [1.775, 3.995, 20.022], [7.074, 0.055, 21.893], [5.321, 2.818, 23.665], [8.822, 2.815, 23.673], [1.821, 9.444, 22.182], [1.818, 8.071, 23.654], [0.07, 8.031, 21.701], [7.072, 6.777, 23.29], [0.07, 0.058, 21.895], [8.821, 4.187, 22.198], [7.081, 2.778, 21.712], [5.318, 8.073, 23.66], [2.347, 4.943, 16.19], [3.572, 8.032, 21.702], [5.336, 8.749, 19.94], [3.43, 8.065, 19.582], [3.54, 1.367, 17.764], [1.724, 7.39, 15.202], [6.893, 2.385, 19.644], [8.889, 3.953, 20.023], [7.076, 8.027, 21.704], [3.57, 5.304, 21.905], [5.269, 1.295, 19.674], [3.575, 0.058, 21.898], [5.321, 4.192, 22.196], [1.823, 2.818, 23.665], [7.859, 6.109, 11.78], [5.404, 9.017, 15.645], [6.708, 1.741, 14.546], [0.07, 6.779, 23.287], [9.266, 2.057, 15.829], [1.566, 0.437, 17.67], [8.82, 0.372, 23.711], [8.67, 1.339, 19.925], [7.073, 5.304, 21.904], [1.818, 4.191, 22.194], [3.573, 2.78, 21.708], [7.02, 3.768, 18.151], [4.371, 6.583, 14.742], [1.565, 2.201, 16.466], [5.056, 10.312, 17.323], [0.694, 8.174, 12.68], [0.03, 3.562, 15.902], [-0.049, 9.385, 18.013], [9.352, 6.348, 13.998], [4.163, 9.03, 13.422], [8.787, 0.066, 18.532], [8.63, 4.531, 16.478], [3.044, 3.278, 14.231], [1.606, 9.966, 12.907], [8.578, 8.825, 12.966], [9.074, 6.832, 19.361], [8.315, 3.58, 13.828], [3.517, 3.851, 18.066], [5.4, 3.713, 16.285], [5.14, 10.458, 13.873], [0.508, 8.326, 16.266], [5.72, 5.073, 10.871], [2.632, 5.983, 14.673], [9.325, 4.914, 12.497], [7.026, 7.389, 14.552]]}, "run_times": ["melt and quench of 2 cells with the learned potential PET-MAD, 64 runs (168 atoms): 2,137 to 4,847 s each on 4 vCPUs (AMD EPYC, Intel Xeon).", "r²SCAN relaxation, 127 runs (168 atoms): 443 to 2,405 s each on 16 vCPUs (AMD EPYC, Intel Xeon).", "HSE06 single point, 4 runs (168 atoms): 873 to 1,854 s each on 16 vCPUs (AMD EPYC, Intel Xeon)."]}